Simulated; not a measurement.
{"formula": "Zr3Fe4Ge2Si2", "space_group": "Immm", "property": "orbital make-up of the electronic states", "method": {"name": "r²SCAN, with Löwdin's projections of the states", "program": "our DFT code", "known_error": "In our tests on 61 crystals, our DFT code and VASP agreed within 0.05 eV on a centre and 1 point on a share nine times in ten, but another choice of orbitals often changes a share by 10 to 60% of itself, and typically moves a centre by 0.1 eV, or by 0.3 for an early metal's d and 0.7 for a metal's p."}, "notes": ["Our DFT code projects the states on free atoms' orbitals, made orthogonal by Löwdin's method, and our own script averages over energy, so counts and shares are approximate.", "A shell's centre is the mean energy of the middle 80% of its filled states, over all its element's atoms, and its marks are the means around their 10% and 90% points. Its count includes its share of the bonds, so a formally empty shell has one too.", "Energies are from the Fermi level, and states are counted down to −12 eV, or −17 for Zr 4d, Ge 4s, Ge 4p and Si 3p. A shell may have gaps between its marks, so its centre is a mean and needn't be a level. Weight in a distant band can pull a mark far out, and the centre too.", "Densities of states are of both spins, and are converged to about 5%, except beside narrow peaks and in dips. Those at the Fermi level are averaged over about 0.1 eV, so beside a steep edge they take in its tail.", "The rest of the states lies in shells that aren't named, such as most elements' outer s, or in no orbital, as between the atoms. Most metals' empty p shells aren't projected on, so their neighbours' counts and shares take in part of that weight.", "The remaining notes are on the crystal's structure and ground state.", "r²SCAN puts the magnetic metals Cr, Fe and Co too low in energy beside many of their compounds, so one that has been made can seem unstable, most of all where that element is among its competing phases.", "r²SCAN can give a metal moments that are too large, or that the real one lacks, and can choose the wrong order."], "caution": "The crystal's structure or ground state is in some doubt; see the notes after the results.", "structure": {"cell": {"a": 3.906, "b": 6.569, "c": 12.991}, "sites": [["Zr", "2a", 0, 0, 0], ["Zr", "4j", 0.5, 0, 0.3726], ["Fe", "8l", 0, 0.3136, 0.3218], ["Ge", "4h", 0, 0.1996, 0.5], ["Si", "4i", 0, 0, 0.2203]], "relaxed_in": "r²SCAN", "starting_structure": "a calculated one from the Open Quantum Materials Database"}, "values": {"filled_shells": {"Zr 4d": {"electrons_per_atom": 3.2, "centre_eV": -2.52, "lower_mark_eV": -6.8, "upper_mark_eV": -0.5}, "Fe 3d": {"electrons_per_atom": 6.8, "centre_eV": -2.53, "lower_mark_eV": -4.4, "upper_mark_eV": -0.7}, "Ge 4s": {"electrons_per_atom": 1.3, "centre_eV": -9.38, "lower_mark_eV": -11.0, "upper_mark_eV": -5.9}, "Ge 4p": {"electrons_per_atom": 3.1, "centre_eV": -3.38, "lower_mark_eV": -6.1, "upper_mark_eV": -1.3}, "Si 3p": {"electrons_per_atom": 3.2, "centre_eV": -3.79, "lower_mark_eV": -5.7, "upper_mark_eV": -1.5}}, "states_at_the_fermi_level_per_eV_per_atom": 0.51, "mean_states_per_eV_per_atom_in_ranges_from_the_fermi_level": {"−1.5 to 0 eV": 0.75, "−0.3 to 0 eV": 0.58, "0 to 0.3 eV": 0.52, "0 to 1.5 eV": 0.63}, "shares_at_the_fermi_level_percent": {"Fe 3d": 56, "Zr 4d": 29, "Si 3p": 5, "Ge 4p": 4, "the rest": 6}, "states_at_the_fermi_level_per_eV_per_atom_of_its_element": {"Zr 4d": 0.53, "Fe 3d": 0.79, "Ge 4s": 0.008, "Ge 4p": 0.12, "Si 3p": 0.13}}, "ground_state": {"method": "r²SCAN", "program": "our DFT code", "energy_above_hull_meV_per_atom": 10, "magnetic_order": "antiferromagnetic"}, "notes_on_the_results": {"notes": ["Within 1.5 eV of the Fermi level the density of states, per eV and atom and averaged over about 0.1 eV, is highest (1.10) at −1.05 eV. Within 1.5 eV of the Fermi level it is lowest (0.48) at +1.40 eV.", "The remaining notes are on the crystal's structure and ground state.", "In its magnetic order, a distortion shifts atoms by up to 0.04 Å, which is averaged out in the structure that is given."]}, "run_times": {"this_property": ["Our DFT code, r²SCAN single point with density of states (22 atoms, 6×6×6 k-mesh, 1,210-point k-mesh for the density of states, spin-polarised): 16 min on 16 vCPUs (AMD EPYC)."]}}